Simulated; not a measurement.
{"formula": "Mg2HfIr3", "space_group": "Cmmm", "property": "Mössbauer parameters", "of": {"nucleus": "193Ir"}, "method": {"name": "r²SCAN", "program": "dft", "known_error": "These runs use's own PAW data, which differ from the ground state's."}, "notes": ["Spin–orbit coupling is left out, which can move the gradients at and beside Hf and Ir. In our tests it moved some heavy elements' by next to nothing, and Bi's in Bi₂Se₃ by over half.", "The line was fitted to shifts from −2.26 to +0.26 mm/s, so one outside that range may be further off."], "caution": "Some of these results are doubtful; see the notes after them.", "structure": {"cell": {"a": 4.471, "b": 13.388, "c": 6.245}, "sites": [["Mg", "2a", 0, 0, 0], ["Mg", "2d", 0, 0, 0.5], ["Mg", "4i", 0, 0.3323, 0], ["Hf", "4j", 0, 0.3377, 0.5], ["Ir", "4l", 0, 0.5, 0.2434], ["Ir", "8n", 0, 0.1672, 0.2476]], "relaxed_in": "r²SCAN", "starting_structure": "a calculated one from the Alexandria database"}, "values": {"sites": {"Ir1": {"isomer_shift_mm_per_s": 0.15, "quadrupole_splitting_mm_per_s": null}, "Ir2": {"isomer_shift_mm_per_s": 0.31, "quadrupole_splitting_mm_per_s": -0.68, "Vzz_1e21_V_per_m2": -4.3, "asymmetry": 0.45, "Vzz_axis": "at 35° to its shortest bond (to Mg)"}}, "mean_isomer_shift_mm_per_s": 0.26}, "ground_state": {"method": "r²SCAN", "program": "dft", "energy_above_hull_meV_per_atom": 0, "magnetic_order": "none"}, "notes_on_the_results": {"notes": ["The parameters are for atoms at rest. Velocities are for the γ ray of 73 keV. The splitting has the sign of eQVzz, for the ground level's tabulated quadrupole moment Q of +751 mb (Stone, IAEA, INDC(NDS)-0833, 2021). A site's number counts its element's sites in the structure's order.", "At Ir1 the quadrupole splitting comes out as 0.81 mm/s in size. That isn't given as a value, since a coarser mesh of k-points changes it by 0.29 mm/s.", "At Ir2, a coarser mesh of k-points changes the quadrupole splitting by 0.16 mm/s.", "By Löwdin's projections in the DFT code, Ir2's d orbitals hold 8.31 electrons, and dxy + dx²−y² − (dxz + dyz)/2 − dz² is −0.05, with z along the axis of Vzz. These counts move charge from anions to cations, so they compare only between sites with like neighbours, and to about 0.03 electron. A positive imbalance makes Vzz more positive, but uneven p orbitals, which aren't counted, often outweigh it.", "The isomer shift is against Ir metal, from the density at the nucleus by a straight line that is fitted to the measured shifts of 7 sites. So few sites make the known error itself unsure, and five of them are complex ions, which we calculated in salts of our own choice."]}, "run_times": {"this_property": ["r²SCAN single point with electric field gradients (12 atoms, 1,050 k-points): 2.6 min on 4 vCPUs (Intel Xeon).", "r²SCAN single point with electric field gradients on a coarser k-mesh as a check (12 atoms, 480 k-points): 36 s on 4 vCPUs (Intel Xeon).", "r²SCAN single point (12 atoms, 480 k-points): 55 s on 4 vCPUs (AMD EPYC).", "Together these used 16 vCPU-minutes."]}}